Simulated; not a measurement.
{"formula": "BaSr4Ir", "space_group": "C2/c", "property": "orbital make-up of the electronic states", "method": {"name": "r²SCAN, with Löwdin's projections of the states", "program": "our DFT code", "known_error": "In our tests on 61 crystals, our DFT code and VASP agreed within 0.05 eV on a centre and 1 point on a share nine times in ten, but another choice of orbitals often changes a share by 10 to 60% of itself, and typically moves a centre by 0.1 eV, or by 0.3 for an early metal's d and 0.7 for a metal's p."}, "notes": ["Our DFT code projects the states on free atoms' orbitals, made orthogonal by Löwdin's method, and our own script averages over energy, so counts and shares are approximate.", "The values leave out spin–orbit coupling.", "The remaining notes are on the crystal's structure and ground state.", "r²SCAN can give a metal moments that are too large, or that the real one lacks, and can choose the wrong order."], "caution": "Some of these results are doubtful; see the notes after them.", "values": {"filled_shells": null, "shares_at_the_fermi_level_percent": null}, "structure": {"cell": {"a": 20.944, "b": 7.738, "c": 7.929, "beta": 110.96}, "sites": [["Ba", "4e", 0, 0.1455, 0.25], ["Sr", "8f", 0.111, 0.3683, 0.9012], ["Sr", "8f", 0.2113, 0.0685, 0.6513], ["Ir", "4c", 0.25, 0.25, 0]], "relaxed_in": "r²SCAN", "starting_structure": "a calculated one from the Alexandria database"}, "ground_state": {"method": "r²SCAN", "program": "our DFT code", "energy_above_hull_meV_per_atom": 54, "magnetic_order": "ferromagnetic", "kind_of_order_is_decided_in_this_method": false}, "notes_on_the_results": {"notes": ["A run for this analysis departs from the ground state's: a moment differs by 0.46 μB. So one of the two isn't converged, or they are in different states. For that reason its figures, which follow, don't count as the crystal's values. Filled states per atom, of the shells that this analysis covers, with their centre, and in brackets their mean energies around the 10% and the 90% mark: Ba 5p, 6.0 electrons at −14.94 eV (−15.00 to −14.86); Ir 5d, 9.0 electrons at −1.63 eV (−1.85 to −1.21). Energies are from the Fermi level, and states are counted down to −12 eV, or −17 for Ba 5p. A shell may have gaps between its marks, and a little weight in a distant band can pull either one far out.", "A run for this analysis departs from the ground state's: a moment differs by 0.46 μB. So one of the two isn't converged, or they are in different states. For that reason its figures, which follow, don't count as the crystal's values. States at the Fermi level, per eV and per atom of each element: Ba 5d 1.061, Sr 4d 0.381 and Ir 5d 0.102. So the states there are 30% Ba 5d, 44% Sr 4d, 3% Ir 5d and 23% in other orbitals. The d shells of Ba and Sr are wide enough to take in part of their neighbours' states, so their shares can be too high. All the states, of both spins, per eV and atom: 0.581 at the Fermi level. Below it they average 0.919 over 0.3 eV and 0.904 over 1.5 eV, and above it 0.706 and 1.145. Within 1.5 eV of the Fermi level, and averaged over about 0.1 eV, that density is highest (2.46) at the lower end of that range. It is lowest (0.58) at the Fermi level.", "The remaining notes are on the crystal's structure and ground state.", "The crystal's relaxation moved far from the starting structure."]}, "run_times": {"this_property": ["Our DFT code, r²SCAN single point with density of states, 8 runs (12 atoms, 9×9×9 k-mesh for the density of states, spin-polarised): from 5.7 min (5×5×5 k-mesh) to 17 min (8×8×8 k-mesh) on 16 vCPUs (AMD EPYC), summing to 87 min.", "Of these, the runs added for the analysis of the shells (methods run: r²SCAN) used 12 vCPU-hours.", "Of these, the runs added for the analysis of the Fermi level (methods run: r²SCAN) used 11 vCPU-hours.", "A calculation may also rest on runs that weren't added for it."]}}